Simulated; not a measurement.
{"formula": "Yb4Cu2Sn5", "space_group": "Pmmn", "property": "electric field gradients and quadrupole couplings", "method": {"name": "r²SCAN", "program": "dft", "known_error": "In our tests on 74 crystals, none a known magnet or with a U, 83 quadrupole couplings lay typically 10% from the measured ones, but small ones can be far off, and in four salts with nearly degenerate d orbitals Fe's Mössbauer splittings were mostly 1.6 to 3 times too large."}, "notes": ["The gradients are for atoms at rest. Vzz is the tensor's principal value of largest size. A coupling is the size of eQVzz/h, for the isotope's tabulated quadrupole moment Q (Stone, IAEA, INDC(NDS)-0833, 2021). A site's number counts its element's sites in the structure's order.", "Spin–orbit coupling is left out, which can move the gradients at and beside Yb and Sn. In our tests it moved some heavy elements' by next to nothing, and Bi's in Bi₂Se₃ by over half.", "The gradients are those of the magnetic state, whose order, uneven filling of the orbitals or slight distortion can give a site a gradient or an asymmetry that the structure's symmetry forbids. Where it makes a site's atoms differ, the largest is given. An NQR line leaves out the hyperfine field of that order, which would split it.", "The remaining notes are on the crystal's structure and ground state.", "r²SCAN binds trivalent Yb too weakly, by about 0.6 eV for each Yb atom beyond its usual error, and divalent YbCl₂ by 0.4, in our tests against measurement. It also puts Yb's filled 4f levels too high, which narrows the gap of a compound of divalent Yb or closes it."], "caution": "Some of these results are doubtful; see the notes after them.", "values": {"sites": {"Yb1": {"Vzz_1e21_V_per_m2": null}, "Yb2": {"Vzz_1e21_V_per_m2": null}, "Yb3": {"Vzz_1e21_V_per_m2": null}, "Cu": {"Vzz_1e21_V_per_m2": 1.69, "asymmetry": 0.68, "Vzz_axis": "at 88° to its shortest bond (to Sn)", "isotope": "63Cu", "quadrupole_coupling_size_MHz": 8.98, "highest_NQR_line_MHz": 4.82}, "Sn1": {"Vzz_1e21_V_per_m2": -23.8, "asymmetry": 0.35}, "Sn2": {"Vzz_1e21_V_per_m2": -21.7, "asymmetry": 0.31}, "Sn3": {"Vzz_1e21_V_per_m2": 15.7, "asymmetry": 0.07}}}, "structure": {"origin_choice": 2, "cell": {"a": 4.447, "b": 13.902, "c": 8.666}, "sites": [["Yb", "2a", 0.25, 0.25, 0.134], ["Yb", "2a", 0.25, 0.25, 0.7], ["Yb", "4e", 0.25, 0.5061, 0.7921], ["Cu", "4e", 0.25, 0.6055, 0.3834], ["Sn", "2b", 0.25, 0.75, 0.5971], ["Sn", "4e", 0.25, 0.0875, 0.4405], ["Sn", "4e", 0.25, 0.6444, 0.0846]], "relaxed_in": "r²SCAN", "starting_structure": "a measured one from the Crystallography Open Database"}, "ground_state": {"method": "r²SCAN", "program": "dft", "energy_above_hull_meV_per_atom": 0, "magnetic_order": "antiferromagnetic", "kind_of_order_is_decided_in_this_method": false}, "notes_on_the_results": {"notes": ["In 10²¹ V/m², Vzz comes out as +6.79 (asymmetry 0.09) at Yb1, +6.41 (asymmetry 0.73) at Yb2 and −7.54 (asymmetry 0.80) at Yb3. That isn't given as a value, since the f shell may be partly filled, and this calculation can't be relied on for which of its orbitals are filled.", "By Löwdin's projections, Cu's d orbitals hold 9.72 electrons, and dxy + dx²−y² − (dxz + dyz)/2 − dz² is 0.00, with z along the axis of Vzz. These counts move charge from anions to cations, so they compare only between sites with like neighbours, and to about 0.03 electron. A positive imbalance makes Vzz more positive, but uneven p orbitals, which aren't counted, often outweigh it.", "At Sn1, Sn2 and Sn3, a coarser mesh of k-points may change the gradient by up to a quarter, or by 0.04 × 10²¹ V/m² where it is small.", "The remaining notes are on the crystal's structure and ground state.", "The magnetic order is undecided, since the lowest states are too close to rank with confidence. DFT often gives a metal weak moments that the real one lacks, so this one's may not be real.", "Spin–orbit coupling takes the ground state's density of states at the Fermi level from 1.01 to 3.28 per eV per atom. So large a change may come from a sharp peak, and is then unreliable.", "Spin–orbit coupling takes the ground state's largest spin moment from 0.28 to 0.12 μB."]}, "run_times": {"this_property": ["r²SCAN single point with electric field gradients, with its SCF unconverged (44 atoms, 100 k-points, spin-polarised): 46 min on 16 vCPUs (AMD EPYC).", "r²SCAN single point with electric field gradients (44 atoms, 100 k-points, spin-polarised): 35 min on 16 vCPUs (AMD EPYC).", "r²SCAN single point with electric field gradients, 2 runs (44 atoms, 75 k-points, spin-polarised): 5.8 to 71 min each on 32 vCPUs (Intel Xeon).", "r²SCAN single point, with its SCF unconverged (44 atoms, 90 k-points, spin-polarised): 15 min on 16 vCPUs (AMD EPYC).", "r²SCAN single point (44 atoms, 90 k-points, spin-polarised): 58 min on 32 vCPUs (AMD EPYC).", "Together these used 97 vCPU-hours."]}}